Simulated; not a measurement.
{"formula": "CsEuPSe4", "space_group": "P2_1/m", "property": "magnetic ground state among collinear orders", "method": {"name": "r²SCAN+rVV10", "program": "dft", "known_error": "On compounds whose moments are Eu's in our tests, it told rightly whether a magnet has a net moment or is an antiferromagnet in 40 of 65, gave a net moment to 25 of the 51 antiferromagnets, and gave moments to all 6 that have no magnetic order. Its competing phases and elements may have used any of our builds. Put on one zero, their energies agreed within 0.13 meV per atom in nine of ten, but about one magnetic run in fifty ended in another state."}, "notes": ["The moments are spins alone, and a site's is that within a sphere whose radius is about 0.4 of its atom's shortest bond.", "r²SCAN can make the volume of a compound of divalent Eu 5% too small.", "r²SCAN puts europium's filled 4f states too high, so the real gap may be much wider than r²SCAN's."], "caution": "Some of these results are doubtful; see the notes after them.", "structure": {"cell": {"a": 6.601, "b": 7.06, "c": 9.856, "beta": 110.82}, "sites": [["Cs", "2e", 0.2116, 0.25, 0.422], ["Eu", "2e", 0.2795, 0.25, 0.9608], ["P", "2e", 0.6815, 0.25, 0.812], ["Se", "2e", 0.8744, 0.25, 0.0471], ["Se", "2e", 0.8841, 0.25, 0.6772], ["Se", "4f", 0.4691, 0.5033, 0.7709]], "relaxed_in": "r²SCAN+rVV10", "starting_structure": "a calculated one from the Open Quantum Materials Database"}, "values": {"magnetic_order": "antiferromagnetic", "kind_of_order_is_decided_in_this_method": false, "net_moment_μB_per_formula_unit": 0.0, "site_moments_μB": {"Eu": [6.84, -6.84]}, "list_of_orders": [{"order": "spins opposed in half of the Eu–Eu pairs at 4.46 Å, half at 5.36 Å, all at 6.60 Å, all at 7.06 Å and half at 9.21 Å", "energy_meV_per_magnetic_atom": -0.5}, {"order": "the ground state's order (spins opposed in none of the Eu–Eu pairs at 4.46 Å, all at 5.36 Å, all at 6.60 Å, none at 7.06 Å and all at 9.21 Å)", "energy_meV_per_magnetic_atom": -0.3}, {"order": "spins opposed in none of the Eu–Eu pairs at 4.46 Å, all at 5.36 Å, all at 6.60 Å, none at 7.06 Å and none at 9.21 Å", "energy_meV_per_magnetic_atom": -0.3}, {"order": "spins opposed in half of the Eu–Eu pairs at 4.46 Å, half at 5.36 Å, none at 6.60 Å, all at 7.06 Å and half at 9.21 Å", "energy_meV_per_magnetic_atom": -0.2}, {"order": "parallel spins", "energy_meV_per_magnetic_atom": 0}]}, "ground_state": {"method": "r²SCAN+rVV10", "program": "dft", "energy_above_hull_meV_per_atom": 0}, "notes_on_the_results": {"notes": ["By their coarse meshes of k-points, the list's energies can be several meV off.", "The lowest orders that were compared lie within 1 meV per magnetic atom of each other, so in this method the crystal would order only below about 10 K, if at all, unless other pairs of spins couple more strongly.", "The magnetic order is undecided, since the lowest states are too close to rank with confidence. One of them has a net moment of 7.0 μB per formula unit, and the values are for another. Spins are parallel out to 4.46 Å, and opposed in all of the Eu–Eu pairs at 5.36 Å and in all at 6.60 Å. The spins form (100) layers 2.7 to 3.4 Å apart, two up and two down. The pairs that Se bridges at over 140° are Eu–Se–Eu at 6.60 Å (153°), all opposed; and Eu–Se–Eu at 7.06 Å (149°), all parallel.", "This is the lowest state found from ten collinear starts. The list's distances and energies, per Eu, are from rougher runs with fewer k-points, on the structure relaxed from parallel spins. With the full k-points, and relaxed only where that promised a gain, this state lies 0.5 meV per Eu below parallel spins. Relaxing this order promised next to no gain, so its structure is the one to which the parallel start relaxed. The order that is lowest in the list ends 0.1 meV per Eu above this one. The list leaves out further states, from +0.1 up."]}}